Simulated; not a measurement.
{"material": "amorphous SiO₂/largely crystalline HfO₂ with an oxide layer of 50% Dy and 50% Nd", "family": "dipole layers between amorphous silica and largely crystalline hafnia", "design": {"dopant": "Dy", "codopant": "Nd", "share": 50}, "added_cations_1e14_per_cm2": {"Dy": 3.63, "Nd": 3.63}, "method": "Learned potentials made this structure. NEP89 quenched the two films, and PET-MAD relaxed them, and then, with every mass set to 25 u, melted the middle of the stack at 5000 K, held it at 3200 K for 4.5 ps, cooled it to 1400 K in 9 ps and then to 100 K, and relaxed it. r²SCAN in our DFT code at 500 eV (PAW, Γ point, dipole correction) then relaxed it for up to 12 steps, towards 0.12 eV/Å. Atoms tagged 0 stayed where the potentials put them, and those tagged 2 moved as one body. The undoped stacks' and crystalline oxides' values were calculated beforehand in our DFT code, with the same PAW files. A threshold shift is the vacuum step of a blank, which is the same stack with a layer of HfO₂, less this stack's. The learned potential is poor for open 4f shells, so it melted Y in place of Dy, and only the DFT relaxation tells the two apart. There Dy is trivalent, with its 4f electrons held in the core, so their levels are left out of the gap. The learned potential is poor for open 4f shells, so it melted La in place of Nd, and only the DFT relaxation tells the two apart. There Nd is trivalent, with its 4f electrons held in the core, so their levels are left out of the gap.", "check_against_measurements": "This method missed its check: for six elements, differences between mean shifts were 0.32 V off, where 0.25 was allowed and predicting no change gives 0.44. That supports a large change's direction, and not its size. The other quantities are unchecked. Measured with Dy alone, in other stacks: about −0.25 V from a 1 nm cap, of which an unknown share reached the interface (Van Elshocht et al., Journal of Vacuum Science and Technology B 27, 209, 2009). No measured shift was compared for Nd.", "limits": "There is no silicon channel, gate metal or fixed charge, and the layer was put at the interface by hand. The potentials have no explicit long-range electrostatics. PET-MAD's energies favour large dipoles more than r²SCAN's do, so it probably exaggerates differences between layers. The slab's free faces can set its gap. The melt's height is fixed by an assumed volume for each oxide, which the added thickness mostly repeats.", "note": "This is one small glass. Its step scatters from glass to glass by 0.6 to 1.2 V, depending on the layer, so only the mean of many is a prediction. A state's shares are as our DFT code divides it among the atoms, and another division would give other shares.", "caution": "Some of these results are doubtful; see the notes after them.", "zero_of_the_shifts": "The blank only adds HfO₂ to HfO₂, which should shift nothing, yet its vacuum step lies 0.26 ± 0.05 V from that of the stack with no layer, for an unknown cause. So the zero of these shifts is unsure by about that much, and those from the blank were mostly more negative than the measured ones.", "threshold_shift_of_all_cells_V": {"mean": -0.592, "standard_error": 0.069, "cells": 128, "mean_from_the_stack_with_no_layer": -0.327}, "r2SCAN": {"vacuum_step_hafnia_less_silica_eV": -1.692, "slab_gap_eV": 3.916, "highest_filled_state_shares": {"O": 0.94, "Si": 0.04, "Hf": 0.0, "Nd": 0.01, "Dy": 0.0}, "lowest_empty_state_shares": {"O": 0.48, "Si": 0.02, "Hf": 0.42, "Nd": 0.06, "Dy": 0.02}, "threshold_shift_V": -0.169, "largest_force_left_eV_per_angstrom": 0.273, "dopants": {"Dy": {"effective_coordination_number": 5.03, "oxygen_bond_angstrom": 2.245, "share_of_its_oxygens_on_Si": 0.6, "share_of_its_oxygens_on_Hf": 0.45}, "Nd": {"effective_coordination_number": 6.34, "oxygen_bond_angstrom": 2.447, "share_of_its_oxygens_on_Si": 0.5, "share_of_its_oxygens_on_Hf": 0.65}}, "Si_O_Si_bridges": 38, "oxygens_on_one_Si": 20, "O_O_bonds": 0}, "structure_from_the_learned_potentials": {"cell_angstrom": [10.5, 10.5, 29.0], "elements": "O O O O Si O Si O O O O O Si O O Si Si Si O Si Si O O O Si O Si O O Si O O O Si O O O O O Si Si O O Si O O O O O Si Si O O O O O O Si Si O Si O O O Si Si O O Si O O Si O Hf Hf O O O O O O O O O O O O Hf O O Hf Hf O O O Hf Hf O O Hf O Hf Hf O Hf Hf Hf Hf O O Hf O Hf O O O O O O O O O O Hf O O O O Hf Hf Hf Hf O O O O Hf O Hf O O Hf O O Nd O O O O O O O Nd O Dy O Dy Dy Nd O O O Dy Nd", "tags": "01001111001000010100011011110001001000001110110010001011111100011010110121211222221112211222122211121112112111222212111121112122211212222221211111111111111111111111", "positions_angstrom": [[7.958, 3.794, 7.513], [5.963, 8.388, 9.939], [5.118, 6.359, 5.213], [9.864, 5.05, 5.962], [2.872, 9.696, 9.444], [4.694, 3.694, 11.486], [3.86, 4.648, 10.468], [4.774, 1.349, 15.281], [9.252, 0.925, 7.664], [0.346, 1.408, 5.532], [4.694, 6.04, 10.055], [6.62, 9.999, 7.527], [1.799, 3.466, 8.476], [5.679, 4.941, 7.302], [5.818, 0.955, 5.354], [9.857, 7.497, 12.299], [1.825, 1.175, 6.209], [7.784, 9.322, 13.868], [1.164, 7.209, 6.42], [4.845, 2.131, 5.905], [5.746, 4.946, 5.669], [6.364, 3.481, 9.557], [9.789, 1.048, 14.095], [1.703, 10.051, 6.215], [0.933, 1.402, 10.323], [6.553, 8.314, 13.731], [5.076, 8.06, 14.396], [7.414, 0.341, 13.432], [5.318, 7.782, 7.543], [0.31, 5.913, 6.994], [3.46, 8.271, 5.868], [2.278, 0.679, 9.712], [8.858, 8.914, 8.694], [5.643, 9.071, 8.476], [2.98, 8.929, 10.824], [2.117, 8.838, 8.293], [7.311, 4.863, 5.204], [4.976, 3.59, 5.153], [1.847, 2.175, 7.497], [2.095, 8.552, 6.695], [8.948, 7.353, 9.177], [9.033, 8.805, 12.925], [7.596, 0.53, 9.828], [9.296, 1.217, 6.035], [8.633, 4.831, 15.354], [3.247, 3.848, 9.166], [4.357, 10.012, 8.794], [9.771, 6.56, 8.019], [7.518, 6.563, 9.257], [6.4, 3.652, 7.986], [5.002, 7.804, 5.943], [8.697, 2.614, 5.459], [9.617, 7.326, 10.696], [8.28, 0.032, 5.486], [10.203, 0.381, 10.01], [2.435, 6.931, 16.665], [2.556, 0.867, 14.11], [8.901, 0.058, 9.026], [8.224, 1.668, 13.991], [6.637, 6.257, 11.713], [6.719, 10.214, 5.89], [3.318, 1.574, 5.631], [5.481, 2.404, 7.415], [8.179, 1.833, 15.65], [9.856, 5.668, 14.694], [8.514, 4.124, 6.017], [1.114, 1.551, 11.92], [6.064, 8.851, 5.265], [6.224, 6.758, 10.258], [4.214, 9.453, 14.273], [1.253, 4.799, 7.726], [4.186, 0.574, 13.959], [6.276, 2.447, 22.024], [9.112, 9.349, 19.672], [7.741, 2.444, 23.416], [2.489, 3.006, 15.87], [4.972, 3.995, 20.089], [1.023, 5.947, 22.027], [1.023, 9.451, 22.023], [1.026, 2.45, 22.033], [8.999, 9.46, 21.826], [3.787, 7.701, 23.782], [10.047, 3.638, 17.716], [0.324, 1.219, 17.429], [10.264, 4.108, 20.239], [6.593, 4.192, 23.846], [3.75, 9.461, 21.827], [9.647, 0.22, 16.192], [5.148, 0.898, 20.166], [3.785, 4.199, 23.793], [5.163, 7.695, 22.317], [7.746, 5.944, 23.415], [5.612, 6.889, 18.406], [1.348, 7.7, 23.835], [9.001, 2.448, 21.834], [5.157, 0.697, 22.316], [5.62, 4.939, 18.468], [7.378, 9.751, 18.654], [4.651, 9.811, 17.558], [10.407, 0.7, 22.318], [2.395, 0.731, 19.664], [6.0, 0.668, 18.421], [2.149, 9.241, 20.048], [6.598, 7.695, 23.842], [3.955, 7.916, 17.702], [8.187, 3.503, 16.947], [7.746, 9.449, 23.412], [3.654, 2.365, 19.749], [10.171, 0.603, 20.128], [3.901, 4.754, 17.435], [2.495, 5.947, 23.412], [6.273, 9.446, 22.027], [2.494, 2.448, 23.421], [9.033, 4.199, 23.789], [0.89, 8.008, 12.585], [1.342, 0.697, 23.845], [4.456, 2.056, 17.871], [9.958, 7.08, 15.516], [0.729, 9.693, 15.499], [7.787, 5.046, 18.464], [9.032, 0.696, 23.791], [2.029, 9.127, 17.972], [6.247, 4.14, 16.641], [9.37, 5.757, 19.473], [6.59, 0.697, 23.841], [0.306, 8.156, 20.151], [3.784, 0.7, 23.789], [1.345, 4.201, 23.847], [10.41, 7.7, 22.314], [0.266, 2.374, 19.186], [0.697, 7.915, 16.875], [10.409, 4.196, 22.321], [8.338, 7.482, 19.477], [9.0, 5.95, 21.83], [9.038, 7.701, 23.783], [3.753, 5.945, 21.83], [2.494, 9.452, 23.411], [3.75, 2.452, 21.835], [5.158, 4.193, 22.321], [0.773, 4.849, 14.766], [6.274, 5.943, 22.03], [4.507, 3.285, 16.018], [3.537, 7.936, 19.666], [7.641, 2.918, 13.194], [7.498, 7.738, 17.183], [5.308, 7.679, 15.952], [0.841, 2.906, 9.683], [4.705, 1.028, 12.536], [8.174, 9.401, 15.448], [4.419, 4.052, 14.203], [7.404, 2.08, 18.161], [0.145, 6.312, 18.051], [2.631, 0.646, 16.792], [4.334, 6.948, 13.515], [2.884, 7.197, 11.981], [9.682, 9.169, 17.643], [1.646, 4.708, 17.061], [0.846, 10.261, 13.245], [2.264, 3.37, 13.425], [2.027, 3.235, 18.876], [2.599, 5.131, 11.418], [9.542, 6.129, 13.121], [6.16, 4.552, 12.924], [5.687, 1.519, 10.483]]}, "structure_after_r2SCAN": {"cell_angstrom": [10.5, 10.5, 29.0], "elements": "O O O O Si O Si O O O O O Si O O Si Si Si O Si Si O O O Si O Si O O Si O O O Si O O O O O Si Si O O Si O O O O O Si Si O O O O O O Si Si O Si O O O Si Si O O Si O O Si O Hf Hf O O O O O O O O O O O O Hf O O Hf Hf O O O Hf Hf O O Hf O Hf Hf O Hf Hf Hf Hf O O Hf O Hf O O O O O O O O O O Hf O O O O Hf Hf Hf Hf O O O O Hf O Hf O O Hf O O Nd O O O O O O O Nd O Dy O Dy Dy Nd O O O Dy Nd", "tags": "01001111001000010100011011110001001000001110110010001011111100011010110121211222221112211222122211121112112111222212111121112122211212222221211111111111111111111111", "positions_angstrom": [[7.958, 3.794, 7.513], [5.941, 8.379, 9.938], [5.118, 6.359, 5.213], [9.864, 5.05, 5.962], [2.862, 9.762, 9.414], [4.755, 3.755, 11.434], [3.862, 4.621, 10.421], [4.578, 1.299, 15.001], [9.252, 0.925, 7.664], [0.346, 1.408, 5.532], [4.595, 6.076, 10.008], [6.62, 9.999, 7.527], [1.799, 3.466, 8.476], [5.679, 4.941, 7.302], [5.818, 0.955, 5.354], [9.758, 7.435, 12.131], [1.825, 1.175, 6.209], [7.614, 9.28, 13.51], [1.164, 7.209, 6.42], [4.845, 2.131, 5.905], [5.746, 4.946, 5.669], [6.389, 3.549, 9.551], [9.589, 0.959, 13.665], [1.703, 10.051, 6.215], [0.914, 1.437, 10.222], [6.406, 8.26, 13.35], [4.952, 8.025, 14.054], [7.209, 0.278, 13.003], [5.318, 7.782, 7.543], [0.31, 5.913, 6.994], [3.46, 8.271, 5.868], [2.238, 0.74, 9.588], [8.858, 8.914, 8.694], [5.643, 9.071, 8.476], [2.786, 9.059, 10.841], [2.117, 8.838, 8.293], [7.311, 4.863, 5.204], [4.976, 3.59, 5.153], [1.847, 2.175, 7.497], [2.095, 8.552, 6.695], [8.882, 7.341, 9.092], [8.928, 8.768, 12.672], [7.627, 0.492, 9.83], [9.296, 1.217, 6.035], [8.228, 4.687, 14.812], [3.255, 3.817, 9.13], [4.357, 10.012, 8.794], [9.771, 6.56, 8.019], [7.444, 6.577, 9.132], [6.4, 3.652, 7.986], [5.002, 7.804, 5.943], [8.697, 2.614, 5.459], [9.6, 7.251, 10.554], [8.28, 0.032, 5.486], [10.212, 0.35, 10.021], [2.212, 6.935, 16.191], [2.345, 0.743, 13.942], [8.909, 0.04, 9.01], [8.053, 1.594, 13.565], [6.628, 6.208, 11.588], [6.719, 10.214, 5.89], [3.318, 1.574, 5.631], [5.481, 2.404, 7.415], [7.99, 1.818, 15.202], [9.534, 5.581, 14.419], [8.514, 4.124, 6.017], [1.102, 1.63, 11.811], [6.064, 8.851, 5.265], [6.168, 6.74, 10.166], [4.068, 9.388, 13.926], [1.253, 4.799, 7.726], [3.964, 0.518, 13.693], [6.035, 2.452, 21.572], [8.856, 9.345, 19.235], [7.5, 2.45, 22.964], [2.258, 2.974, 15.544], [4.765, 3.989, 19.66], [0.782, 5.953, 21.575], [0.782, 9.457, 21.571], [0.785, 2.456, 21.581], [8.758, 9.466, 21.374], [3.546, 7.706, 23.33], [9.813, 3.616, 17.273], [0.113, 1.207, 17.006], [10.016, 4.105, 19.794], [6.352, 4.198, 23.394], [3.509, 9.467, 21.375], [9.443, 0.196, 15.786], [4.922, 0.88, 19.726], [3.544, 4.204, 23.341], [4.922, 7.701, 21.865], [7.504, 5.949, 22.963], [5.402, 6.916, 18.034], [1.107, 7.705, 23.384], [8.76, 2.453, 21.382], [4.916, 0.703, 21.864], [5.428, 4.979, 18.072], [7.129, 9.726, 18.193], [4.355, 9.79, 17.143], [10.166, 0.706, 21.866], [2.155, 0.732, 19.202], [5.728, 0.623, 17.971], [1.893, 9.242, 19.599], [6.357, 7.7, 23.39], [3.731, 7.884, 17.284], [7.945, 3.458, 16.543], [7.504, 9.454, 22.96], [3.424, 2.377, 19.324], [9.935, 0.589, 19.678], [3.69, 4.773, 17.092], [2.254, 5.953, 22.96], [6.032, 9.452, 21.575], [2.253, 2.454, 22.969], [8.792, 4.204, 23.338], [0.786, 7.883, 12.486], [1.1, 0.702, 23.393], [4.188, 2.012, 17.481], [9.469, 6.957, 15.325], [0.475, 9.605, 15.09], [7.605, 5.09, 17.982], [8.791, 0.702, 23.339], [1.758, 9.095, 17.546], [6.018, 4.127, 16.26], [9.171, 5.784, 19.052], [6.349, 0.703, 23.39], [0.042, 8.136, 19.726], [3.542, 0.706, 23.337], [1.104, 4.206, 23.395], [10.169, 7.705, 21.862], [0.035, 2.37, 18.76], [0.467, 7.886, 16.434], [10.168, 4.202, 21.87], [8.098, 7.48, 19.045], [8.759, 5.955, 21.378], [8.796, 7.706, 23.331], [3.512, 5.95, 21.378], [2.253, 9.457, 22.959], [3.509, 2.458, 21.383], [4.916, 4.199, 21.869], [0.473, 4.82, 14.551], [6.033, 5.948, 21.578], [4.27, 3.252, 15.701], [3.272, 7.923, 19.238], [7.405, 2.772, 12.685], [7.313, 7.746, 16.793], [5.2, 7.661, 15.608], [0.762, 2.94, 9.62], [4.406, 1.054, 12.288], [7.913, 9.422, 15.102], [4.204, 4.048, 13.938], [7.156, 2.032, 17.708], [0.01, 6.301, 17.687], [2.388, 0.634, 16.434], [4.244, 6.846, 13.239], [2.762, 7.157, 11.757], [9.46, 9.151, 17.234], [1.438, 4.71, 16.707], [0.726, 10.191, 12.874], [2.09, 3.352, 13.172], [1.789, 3.251, 18.499], [2.538, 5.038, 11.333], [9.34, 6.067, 12.865], [6.118, 4.668, 12.931], [6.02, 1.706, 10.798]]}, "notes_on_the_results": {"known_limit": "Where our DFT code holds a lanthanide's 4f shell in the core, it uses pslibrary's PAW files with an added f projector. That projector was set by agreement with VASP, so a repeat in VASP isn't wholly independent. "}, "run_times": ["melt and quench of 2 cells with the learned potential PET-MAD, 64 runs (164 atoms): 3,372 to 6,911 s each on 4 vCPUs (AMD EPYC).", "r²SCAN relaxation in our DFT code, 128 runs (164 atoms): 130 to 1,704 s each on 16 vCPUs (AMD EPYC, Intel Xeon).", "HSE06 single point in our DFT code, 4 runs (164 atoms): 450 to 790 s each on 16 vCPUs (AMD EPYC)."]}